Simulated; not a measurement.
{"formula": "Rb2MnTiS4", "space_group": "Fddd", "property": "magnetic ground state among collinear orders", "method": {"name": "r²SCAN+rVV10", "program": "dft", "known_error": "On insulators without a U in our tests, it told rightly whether a magnet has a net moment or is an antiferromagnet in 124 of 135, missed measured ordered moments by 0.4 μB on average, and gave an order to 9 of 22 that really have none. Its competing phases and elements may have used any of our builds. Put on one zero, their energies agreed within 0.13 meV per atom in nine of ten, but about one magnetic run in fifty ended in another state."}, "notes": ["The moments are spins alone, and a site's is that within a sphere whose radius is about 0.4 of its atom's shortest bond.", "Without a U, the gap in r²SCAN+rVV10 of a compound with moments on an open d shell can be several times too narrow."], "caution": "Some of these results are doubtful; see the notes after them.", "structure": {"origin_choice": 2, "cell": {"a": 5.81, "b": 13.29, "c": 23.426}, "sites": [["Rb", "16g", 0.125, 0.125, 0.3019], ["Mn", "8a", 0.125, 0.125, 0.125], ["Ti", "8b", 0.125, 0.125, 0.625], ["S", "32h", 0.113, 0.2768, 0.8219]], "relaxed_in": "r²SCAN+rVV10", "starting_structure": "a calculated one from the Alexandria database"}, "values": {"magnetic_order": "antiferromagnetic", "kind_of_order_is_decided_in_this_method": true, "net_moment_μB_per_formula_unit": 0.0, "site_moments_μB": {"Mn": [3.96, -3.96], "Ti": [0.18, -0.18]}, "list_of_orders": [{"order": "the ground state's order (spins opposed in none of the Mn–Mn pairs at 5.81 Å, all at 6.89 Å and none at 7.25 Å)", "energy_meV_per_magnetic_atom": -3.1}, {"order": "spins opposed in none of the Mn–Mn pairs at 5.81 Å, half at 6.89 Å and all at 7.25 Å", "energy_meV_per_magnetic_atom": -2.7}, {"order": "spins opposed in none of the Mn–Mn pairs at 5.81 Å, half at 6.89 Å and none at 7.25 Å", "energy_meV_per_magnetic_atom": -1.6}, {"order": "parallel spins", "energy_meV_per_magnetic_atom": 0}, {"order": "spins opposed in all of the Mn–Mn pairs at 5.81 Å, 1/4 at 6.89 Å and half at 7.25 Å", "energy_meV_per_magnetic_atom": 5.3}]}, "ground_state": {"method": "r²SCAN+rVV10", "program": "dft", "energy_above_hull_meV_per_atom": 30}, "notes_on_the_results": {"notes": ["By their coarse meshes of k-points, the list's energies can be several meV off.", "Spins are parallel out to 5.81 Å, and opposed in all of the Mn–Mn pairs at 6.89 Å and in none at 7.25 Å. The spins form alternating (001) layers, 5.9 Å apart.", "This is the lowest state found from six collinear starts. The list's distances and energies, per Mn, are from rougher runs with fewer k-points, on the structure relaxed from parallel spins. With the full k-points, and relaxed only where that promised a gain, this state lies 3.1 meV per Mn below parallel spins. Relaxing this order promised next to no gain, so its structure is the one to which the parallel start relaxed. The list leaves out further states, from +6.8 up."]}}